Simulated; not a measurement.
{"formula": "CaNiAs2", "space_group": "P4/nmm", "property": "electric field gradients and quadrupole couplings", "method": {"name": "r²SCAN", "program": "our DFT code", "known_error": "In our tests on 74 crystals, 83 quadrupole couplings of various elements lay typically 10% from the measured ones, and within 25% four times in five, though small ones can be far off."}, "notes": ["The gradients are for atoms at rest. Vzz is the tensor's principal value of largest size. A coupling is the size of eQVzz/h, for the isotope's tabulated quadrupole moment Q (Stone, IAEA, INDC(NDS)-0833, 2021). A site's number counts its element's sites in the structure's order.", "The gradient at Ni is less sure than the known error says. In our repeats of gradients over 0.3 × 10²¹ V/m² that passed our other checks, our DFT code's and VASP's sizes differed by over a quarter at 17 of 48 sites of Ni and 12 of 44 of Ir, against 4% of all others."], "caution": "Some of these results are doubtful; see the notes after them.", "structure": {"origin_choice": 2, "cell": {"a": 3.947, "c": 9.834}, "sites": [["Ca", "2c", 0.25, 0.25, 0.2626], ["Ni", "2a", 0.75, 0.25, 0], ["As", "2b", 0.75, 0.25, 0.5], ["As", "2c", 0.25, 0.25, 0.8733]], "relaxed_in": "r²SCAN", "starting_structure": "a calculated one from the Alexandria database"}, "values": {"sites": {"Ca": {"Vzz_1e21_V_per_m2": -0.7, "asymmetry": 0.0, "isotope": "43Ca", "quadrupole_coupling_size_MHz": 0.69, "highest_NQR_line_MHz": 0.148}, "Ni": {"Vzz_1e21_V_per_m2": 1.77, "asymmetry": 0.0, "isotope": "61Ni", "quadrupole_coupling_size_MHz": 6.94, "highest_NQR_line_MHz": 3.47}, "As1": {"Vzz_1e21_V_per_m2": -31.5, "asymmetry": 0.0, "Vzz_axis": "along c", "isotope": "75As", "quadrupole_coupling_size_MHz": 237, "highest_NQR_line_MHz": 118}, "As2": {"Vzz_1e21_V_per_m2": 2.22, "asymmetry": 0.0, "Vzz_axis": "along c", "isotope": "75As", "quadrupole_coupling_size_MHz": 16.7, "highest_NQR_line_MHz": 8.35}}}, "ground_state": {"method": "r²SCAN", "program": "our DFT code", "energy_above_hull_meV_per_atom": 48, "magnetic_order": "none"}, "notes_on_the_results": {"notes": ["By Löwdin's projections, As1's p orbital along the axis of Vzz holds 1.51 electrons, and the two across it 1.00 each on average; As2's p orbital along the axis of Vzz holds 1.28 electrons, and the two across it 1.33 each on average. These counts move charge from anions to cations, so they compare only between sites with like neighbours, and to about 0.03 electron. In our tests such counts followed large changes of a gradient, but not always those of about 10%.", "At Ca and Ni, a coarser mesh of k-points may change the gradient by up to a quarter, or by 0.04 × 10²¹ V/m² where it is small.", "The remaining notes are on the crystal's structure and ground state.", "Another structure of this formula, one from Alexandria in space group Cmcm, lies 9 meV per atom below the crystal."]}, "run_times": {"this_property": ["Our DFT code, r²SCAN single point with electric field gradients (8 atoms, 2,560 k-points): 34 s on 16 vCPUs (Intel Xeon).", "Our DFT code, r²SCAN single point with electric field gradients (8 atoms, 1,280 k-points): 55 s on 4 vCPUs (Intel Xeon).", "Our DFT code, r²SCAN single point (8 atoms, 588 k-points): 45 s on 4 vCPUs (Intel Xeon).", "Together these used 16 vCPU-minutes."]}}